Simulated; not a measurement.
{"formula": "TaVP", "space_group": "P-62m", "property": "orbital make-up of the electronic states", "method": {"name": "r²SCAN, with Löwdin's projections of the states", "program": "our DFT code", "known_error": "In our tests on 61 crystals, our DFT code and VASP agreed within 0.05 eV on a centre and 1 point on a share nine times in ten, but another choice of orbitals often changes a share by 10 to 60% of itself, and typically moves a centre by 0.1 eV, or by 0.3 for an early metal's d and 0.7 for a metal's p."}, "notes": ["Our DFT code projects the states on free atoms' orbitals, made orthogonal by Löwdin's method, and our own script averages over energy, so counts and shares are approximate.", "A shell's centre is the mean energy of the middle 80% of its filled states, over all its element's atoms, and its marks are the means around their 10% and 90% points. Its count includes its share of the bonds, so a formally empty shell has one too.", "Energies are from the Fermi level, and states are counted down to −17 eV. A shell may have gaps between its marks, so its centre is a mean and needn't be a level. Weight in a distant band can pull a mark far out, and the centre too.", "Densities of states are of both spins, and are converged to about 5%, except beside narrow peaks and in dips. Those at the Fermi level are averaged over about 0.1 eV, so beside a steep edge they take in its tail.", "The rest of the states lies in shells that aren't named, such as most elements' outer s, or in no orbital, as between the atoms. Most metals' empty p shells aren't projected on, so their neighbours' counts and shares take in part of that weight.", "These states are calculated without spin–orbit coupling, which would split Ta 5d."], "caution": "The crystal's structure or ground state is in some doubt; see the notes after the results.", "values": {"filled_shells": {"Ta 5d": {"electrons_per_atom": 4.2, "centre_eV": -3.24, "lower_mark_eV": -7.8, "upper_mark_eV": -0.8}, "V 3d": {"electrons_per_atom": 4.1, "centre_eV": -1.93, "lower_mark_eV": -5.6, "upper_mark_eV": -0.3}, "P 3p": {"electrons_per_atom": 3.6, "centre_eV": -5.42, "lower_mark_eV": -7.2, "upper_mark_eV": -3.2}}, "states_at_the_fermi_level_per_eV_per_atom": 0.42, "mean_states_per_eV_per_atom_in_ranges_from_the_fermi_level": {"−1.5 to 0 eV": 0.61, "−0.3 to 0 eV": 0.63, "0 to 0.3 eV": 0.43, "0 to 1.5 eV": 0.59}, "shares_at_the_fermi_level_percent": {"V 3d": 66, "Ta 5d": 23, "P 3p": 5, "the rest": 6}, "states_at_the_fermi_level_per_eV_per_atom_of_its_element": {"Ta 5d": 0.29, "V 3d": 0.83, "P 3p": 0.065}}, "structure": {"cell": {"a": 6.557, "c": 3.322}, "sites": [["Ta", "3f", 0.4054, 0, 0], ["V", "3g", 0.7469, 0, 0.5], ["P", "1a", 0, 0, 0], ["P", "2d", "1/3", "2/3", 0.5]], "relaxed_in": "r²SCAN", "starting_structure": "a calculated one from the Open Quantum Materials Database"}, "ground_state": {"method": "r²SCAN", "program": "our DFT code", "energy_above_hull_meV_per_atom": 22, "magnetic_order": "none"}, "notes_on_the_results": {"notes": ["Within 1.5 eV of the Fermi level the density of states, per eV and atom and averaged over about 0.1 eV, is highest (1.31) at −0.60 eV. It stays above half of that from −0.78 to −0.18 eV. Within 1.5 eV of the Fermi level it is lowest (0.21) at −1.30 eV.", "The remaining notes are on the crystal's structure and ground state.", "The crystal lies 22 meV per atom above another structure of this formula, one from the Materials Project in space group Pnma."]}, "run_times": {"this_property": ["Our DFT code, r²SCAN single point with density of states (9 atoms, 396 k-points, 2,880-point k-mesh for the density of states): 32 s on 16 vCPUs (Intel Xeon)."]}}